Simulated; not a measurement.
{"formula": "V4GaAsN2", "space_group": "P-6m2", "property": "Bader charges", "method": {"name": "r²SCAN, with Bader's analysis of the density", "program": "our DFT code", "known_error": "In our tests on over 100 crystals, our DFT code's and VASP's mean charges of an element differed by 0.01 e in the median, and by about 0.3 e at most, in perchlorates, where our DFT code's match a calculation with all the electrons."}, "notes": ["Sites are numbered by element in the order of the structure's list, and are given only where an element's atoms differ by 0.05 e or more.", "A Bader charge is not an oxidation state: in a salt it's usually smaller, and in an alloy it also counts how the atoms share the space.", "Our own script averages the atoms' charges, and gives any maximum of the density on a bond between two like atoms of a non-metal or metalloid to those atoms.", "Electrons between the atoms, as in an electride, count as an atom's unless the density has a maximum there.", "The remaining notes are on the crystal's structure and ground state.", "r²SCAN can give a metal moments that are too large, or that the real one lacks, and can choose the wrong order."], "caution": "The crystal's structure or ground state is in some doubt; see the notes after the results.", "structure": {"cell": {"a": 3.015, "c": 12.026}, "sites": [["V", "2g", 0, 0, 0.3448], ["V", "2h", "1/3", "2/3", 0.1733], ["Ga", "1a", 0, 0, 0], ["As", "1d", "1/3", "2/3", 0.5], ["N", "2i", "2/3", "1/3", 0.2576]], "relaxed_in": "r²SCAN", "starting_structure": "a calculated one from the Open Quantum Materials Database"}, "values": {"mean_charges_e": {"V": 1.29, "Ga": -0.7, "As": -0.95, "N": -1.75}, "charges_of_unlike_sites_e": {"V1": 1.34, "V2": 1.23}, "mean_basin_volumes_Å3": {"V": 9.2, "Ga": 19.1, "As": 18.3, "N": 10.1}}, "ground_state": {"method": "r²SCAN", "program": "our DFT code", "energy_above_hull_meV_per_atom": 95, "magnetic_order": "ferrimagnetic", "kind_of_order_is_decided_in_this_method": false}, "notes_on_the_results": {"notes": ["The remaining notes are on the crystal's structure and ground state.", "The magnetic order is undecided, since the lowest states are too close to rank with confidence."]}, "run_times": {"this_property": ["Our DFT code, r²SCAN single point with Bader charges (8 atoms, 1,024 k-points, spin-polarised): 2.4 min on 4 vCPUs (Intel Xeon)."]}}